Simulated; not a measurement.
{"formula": "Ba2CaWN4", "space_group": "Fddd", "property": "effective masses", "method": {"name": "r²SCAN without spin–orbit coupling or phonons, as the bare bands' conductivity masses, averaged over each edge's carriers at 300 K", "program": "The DFT code and BoltzTraP2 26.3.1", "known_error": "In our tests against HSE06 with spin–orbit coupling, r²SCAN's mean masses were 8% off for the electrons of 12 semiconductors and 13% off for the holes of nine, which were mostly too light."}, "notes": ["A carrier's mass is the harmonic mean over directions.", "The distance to the next band is the least at one k-point, among the states within 0.1 eV of the edge.", "Coordinates of k are in the reciprocal axes of the conventional cell.", "The remaining notes are on the crystal's structure and ground state.", "A real form can lie above another if it is made at high pressure or temperature. DFT can also misrank two forms, as r²SCAN puts rutile above anatase, and hcp Co above bcc.", "The gap in r²SCAN is typically 20 to 30% too narrow, by our tests."], "caution": "Some of these results are doubtful; see the notes after them.", "structure": {"origin_choice": 2, "cell": {"a": 10.842, "b": 11.998, "c": 17.967}, "sites": [["Ba", "16e", 0.3049, 0.125, 0.125], ["Ba", "16g", 0.125, 0.125, 0.5133], ["Ca", "16g", 0.125, 0.125, 0.2859], ["W", "16f", 0.125, 0.3825, 0.125], ["N", "32h", 0.0147, 0.0261, 0.3828], ["N", "32h", 0.1163, 0.2919, 0.2093]], "relaxed_in": "r²SCAN", "starting_structure": "a measured one from the Crystallography Open Database"}, "values": {"electron_mass_mₑ": 1.1, "electron_masses_by_direction_mₑ": {"along b": 0.75, "along a": 1.2, "along c": 1.6}, "electron_density_of_states_mass_mₑ": 2.0, "effective_density_of_conduction_states_at_300_K_per_cm3": 7.1e+19, "conduction_bottom_at": "near k = (0.8, 0, 0)", "distance_to_the_next_conduction_band_eV": 0.0, "hole_mass_mₑ": 1.6, "hole_masses_by_direction_mₑ": {"along b": 1.2, "along a": 1.6, "along c": 2.3}, "hole_density_of_states_mass_mₑ": 2.3, "effective_density_of_valence_states_at_300_K_per_cm3": 8.7e+19, "valence_top_at": "near k = (0.8, 0, 0)", "distance_to_the_next_valence_band_eV": 0.0}, "ground_state": {"method": "r²SCAN", "program": "dft", "energy_above_hull_meV_per_atom": 12, "magnetic_order": "none"}, "notes_on_the_results": {"notes": ["HSE06 puts the conduction bottom at Γ, so the electrons' masses may differ from these.", "The remaining notes are on the crystal's structure and ground state.", "The crystal lies 12 meV per atom above another structure of this formula, one built by analogy with a form of Ba₂CaMoN₄, in space group Pbca."]}, "run_times": {"this_property": ["r²SCAN single point with band energies, 6 runs (32 atoms, 3×3×3 k-mesh): from 13 s (bands at 24 k-points) to 83 s (bands at 320 k-points) on 16 vCPUs (AMD EPYC), summing to 5.1 min.", "r²SCAN single point with band energies (32 atoms, 3×3×3 k-mesh, bands at 2 k-points): 15 s on 4 vCPUs (AMD EPYC).", "BoltzTraP2, band interpolation and Boltzmann transport (32 atoms, 9 bands, 453 irreducible k-points): 15 s on 4 vCPUs (AMD EPYC).", "Together these used 84 vCPU-minutes."]}}